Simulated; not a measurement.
{"material": "monolayer WSSe (S side down) on TaSe₂", "family": "contacts to monolayer semiconductors", "design": {"channel": "S-down-WSSe", "contact": "TaSe2", "face": null}, "system": "monolayer WSSe (S side down) on TaSe₂", "channel": "WSSe (S side down)", "contact": "TaSe₂", "contact_structure": "2H", "contact_face": "(0001)", "method": "One unstrained sheet on a slab of the contact, relaxed in r²SCAN+rVV10 by our DFT code, with 0.1 eV of Gaussian smearing, from a structure that the learned potential PET-MAD had chosen and relaxed. The free sheet's HSE06 band edges, with spin–orbit shifts from r²SCAN in VASP, are placed by the electrostatic potential at the sheet's innermost atoms. The values are the cells' weighted mean.", "check_against_measurements": {"summary": "Against published spectra of 18 monolayers on clean conductors (such as those of Bruix et al.), hole barriers were 0.20 eV off (root mean square, and 0.64 at worst), and the change from one channel to another 0.13 eV off, while three monolayer transistors' electron barriers (Xing et al. and Liu et al.) were 0.16 to 0.63 eV under the calculated ones. The change from one contact to another is much less sure: in those spectra it was 0.23 eV off, no better than predicting no change (0.20), and in devices, mostly of thicker flakes that were calculated as one sheet, it was 0.34 eV off against 0.42, a gain that rests on one laboratory's series, with only 5 of 14 large calculated changes measured at half their size or more. One more measured contact gave no result, as its relaxation didn't settle. A later comparison, with one spectrum each of MoSSe, WSSe, PtTe₂, phosphorene, arsenene and PbI₂ (such as that of Sakano et al.), was worse: their hole barriers were 0.38 eV off (0.73 for phosphorene), and a change of channel 0.41 eV, against 0.73 for predicting none. Beyond those, only the dichalcogenides of Mo and W, PtSe₂, InSe and GaSe were compared. The other properties, the metallic compounds and most of the other contacts weren't.", "properties": {"electron barrier": {"bar": "missed, with an error of 0.23 eV in a change of contact in spectra, against 0.20 for predicting no change, though it met the bar in devices and, over all the spectra, for a change of channel", "least_change_taken_as_resolved": "0.45 eV"}, "hole barrier": {"bar": "missed, with an error of 0.23 eV in a change of contact in spectra, against 0.20 for predicting no change, though it met the bar in devices and, over all the spectra, for a change of channel", "least_change_taken_as_resolved": "0.45 eV"}}, "failed": {"a barrier's change between two contacts, against spectra": "an error in a change of 0.23 eV, against a bar of 0.40 and 0.20 for predicting no change, though it beat that against devices"}}, "limits": "This is an ideal, clean and static contact to an undoped sheet, unlike a metal that is evaporated straight onto one. The free sheet's edges are moved rigidly, which leaves out the contact's screening of the gap and the mixing of their states. Barriers read from transistors can be far lower. Only pure Fe, Co and Ni have spin, and no charge density wave is looked for, though a contact's free top layer can relax into one. The sheet can shift one thin slab's work function by up to about 0.3 eV.", "notes": ["its edges are moved with the potential at its middle, so once carriers enter a band that lies on one side, the barriers can be off by about 0.3 eV"], "definitions": "The electron barrier is the sheet's conduction edge less the Fermi level, and the hole barrier the Fermi level less its valence edge. The spacing is between the two facing planes of atoms. The work of separation parts the two without letting either relax.", "free_sheet": {"structure": "Janus 2H", "lattice_A": [3.233, 3.233], "ionisation_energy_eV": 5.964, "electron_affinity_eV": 4.034}, "values": {"electron_barrier_eV": 1.381, "hole_barrier_eV": 0.549, "work_function_of_slab_underside_eV": 5.588, "vacuum_level_change_on_adding_sheet_eV": -0.878, "rigid_work_of_separation_J_per_m2": 0.297, "spacing_between_outer_planes_A": 3.361}, "cells": [{"contact_thickness": "2 layers", "contact_strains": [0.0407, -0.0365], "area_A2": 144.83, "weight": 1, "values": {"electron_barrier_eV": 1.381, "hole_barrier_eV": 0.549, "work_function_of_slab_underside_eV": 5.588, "vacuum_level_change_on_adding_sheet_eV": -0.878, "rigid_work_of_separation_J_per_m2": 0.297, "spacing_between_outer_planes_A": 3.361}, "largest_force_eV_per_A": 0.035, "structure_from_learned_potential": {"cell_A": [[-3.233, 11.199, 0.0], [-12.932, 0.0, 0.0], [0.0, 0.0, 30.536]], "symbols": ["W", "S", "Se", "W", "S", "Se", "W", "S", "Se", "W", "S", "Se", "W", "S", "Se", "W", "S", "Se", "W", "S", "Se", "W", "S", "Se", "W", "S", "Se", "W", "S", "Se", "W", "S", "Se", "W", "S", "Se", "W", "S", "Se", "W", "S", "Se", "W", "S", "Se", "W", "S", "Se", "Se", "Se", "Se", "Se", "Se", "Se", "Se", "Se", "Se", "Se", "Se", "Se", "Se", "Se", "Ta", "Ta", "Ta", "Ta", "Ta", "Ta", "Ta", "Ta", "Ta", "Ta", "Ta", "Ta", "Ta", "Ta", "Se", "Se", "Se", "Se", "Se", "Se", "Se", "Se", "Se", "Se", "Se", "Se", "Se", "Se", "Se", "Se", "Se", "Se", "Se", "Se", "Se", "Se", "Se", "Se", "Se", "Se", "Se", "Se", "Ta", "Ta", "Ta", "Ta", "Ta", "Ta", "Ta", "Ta", "Ta", "Ta", "Ta", "Ta", "Ta", "Ta", "Se", "Se", "Se", "Se", "Se", "Se", "Se", "Se", "Se", "Se", "Se", "Se", "Se", "Se"], "positions_A": [[-21.088, 6.803, 21.817], [-21.087, 8.673, 20.292], [-21.088, 8.667, 23.519], [-22.706, 9.6, 21.824], [-22.704, 11.463, 20.296], [-22.7, 11.467, 23.522], [-24.32, 12.396, 21.83], [-24.318, 14.256, 20.296], [-24.313, 14.268, 23.52], [-25.932, 15.2, 21.827], [-25.934, 17.064, 20.292], [-25.932, 17.069, 23.518], [-17.858, 6.804, 21.818], [-17.857, 8.679, 20.302], [-17.861, 8.666, 23.525], [-19.474, 9.606, 21.826], [-19.463, 11.475, 20.3], [-19.474, 11.472, 23.524], [-21.088, 12.403, 21.821], [-21.082, 14.266, 20.287], [-21.087, 14.271, 23.514], [-22.703, 15.2, 21.815], [-22.704, 17.068, 20.286], [-22.704, 17.067, 23.512], [-14.624, 6.801, 21.826], [-14.628, 8.67, 20.308], [-14.625, 8.663, 23.531], [-16.242, 9.603, 21.838], [-16.233, 11.472, 20.318], [-16.24, 11.471, 23.536], [-17.853, 12.407, 21.834], [-17.843, 14.271, 20.298], [-17.856, 14.276, 23.524], [-19.47, 15.203, 21.818], [-19.471, 17.071, 20.29], [-19.476, 17.068, 23.517], [-11.388, 6.8, 21.824], [-11.393, 8.665, 20.298], [-11.385, 8.664, 23.525], [-13.008, 9.596, 21.836], [-13.008, 11.458, 20.314], [-13.0, 11.465, 23.534], [-14.619, 12.401, 21.842], [-14.612, 14.262, 20.309], [-14.616, 14.273, 23.53], [-16.234, 15.203, 21.829], [-16.235, 17.066, 20.296], [-16.237, 17.07, 23.523], [-0.149, 0.009, 16.842], [-2.693, 2.404, 16.867], [-6.159, 1.618, 16.873], [-9.623, 0.827, 16.85], [-1.761, 5.615, 16.866], [-5.228, 4.815, 16.876], [-8.707, 4.023, 16.865], [-12.171, 3.215, 16.852], [-4.293, 8.01, 16.858], [-7.771, 7.212, 16.87], [-11.239, 6.419, 16.863], [-6.845, 10.402, 16.864], [-10.31, 9.617, 16.866], [-13.764, 8.822, 16.852], [-13.656, 1.898, 15.197], [-3.258, 4.294, 15.217], [-6.723, 3.501, 15.219], [-10.19, 2.706, 15.198], [-15.258, 7.495, 15.203], [-5.798, 6.694, 15.215], [-9.265, 5.903, 15.208], [-12.727, 5.102, 15.202], [-4.876, 9.888, 15.199], [-8.339, 9.093, 15.21], [-11.796, 8.299, 15.201], [-4.186, 1.092, 15.214], [-7.642, 0.299, 15.208], [-14.338, 10.698, 15.192], [-0.157, 0.014, 13.538], [-2.703, 2.415, 13.552], [-6.157, 1.62, 13.556], [-9.616, 0.82, 13.542], [-1.773, 5.611, 13.549], [-5.233, 4.814, 13.559], [-8.693, 4.02, 13.55], [-12.165, 3.218, 13.541], [-4.309, 8.007, 13.547], [-7.77, 7.214, 13.551], [-11.235, 6.417, 13.544], [-6.854, 10.414, 13.549], [-10.309, 9.618, 13.547], [-13.773, 8.813, 13.54], [-2.001, 0.533, 10.318], [-4.542, 2.933, 10.318], [-8.006, 2.133, 10.318], [-11.469, 1.333, 10.318], [-3.618, 6.133, 10.318], [-7.082, 5.333, 10.318], [-10.546, 4.533, 10.318], [-14.01, 3.733, 10.318], [-6.158, 8.533, 10.318], [-9.622, 7.733, 10.318], [-13.086, 6.933, 10.318], [-8.698, 10.933, 10.318], [-12.162, 10.133, 10.318], [-2.694, 9.333, 10.318], [-13.471, 1.867, 8.665], [-3.079, 4.266, 8.665], [-6.543, 3.466, 8.665], [-10.007, 2.666, 8.665], [-15.087, 7.466, 8.665], [-5.619, 6.666, 8.665], [-9.083, 5.866, 8.665], [-12.547, 5.066, 8.665], [-4.696, 9.866, 8.665], [-8.159, 9.066, 8.665], [-11.623, 8.266, 8.665], [-4.003, 1.067, 8.665], [-7.467, 0.267, 8.665], [-14.164, 10.666, 8.665], [-2.001, 0.533, 7.0], [-4.542, 2.933, 7.0], [-8.006, 2.133, 7.0], [-11.469, 1.333, 7.0], [-3.618, 6.133, 7.0], [-7.082, 5.333, 7.0], [-10.546, 4.533, 7.0], [-14.01, 3.733, 7.0], [-6.158, 8.533, 7.0], [-9.622, 7.733, 7.0], [-13.086, 6.933, 7.0], [-8.698, 10.933, 7.0], [-12.162, 10.133, 7.0], [-2.694, 9.333, 7.0]]}, "structure_after_dft": {"cell_A": [[-3.233, 11.199, 0.0], [-12.932, 0.0, 0.0], [0.0, 0.0, 30.536]], "symbols": ["W", "S", "Se", "W", "S", "Se", "W", "S", "Se", "W", "S", "Se", "W", "S", "Se", "W", "S", "Se", "W", "S", "Se", "W", "S", "Se", "W", "S", "Se", "W", "S", "Se", "W", "S", "Se", "W", "S", "Se", "W", "S", "Se", "W", "S", "Se", "W", "S", "Se", "W", "S", "Se", "Se", "Se", "Se", "Se", "Se", "Se", "Se", "Se", "Se", "Se", "Se", "Se", "Se", "Se", "Ta", "Ta", "Ta", "Ta", "Ta", "Ta", "Ta", "Ta", "Ta", "Ta", "Ta", "Ta", "Ta", "Ta", "Se", "Se", "Se", "Se", "Se", "Se", "Se", "Se", "Se", "Se", "Se", "Se", "Se", "Se", "Se", "Se", "Se", "Se", "Se", "Se", "Se", "Se", "Se", "Se", "Se", "Se", "Se", "Se", "Ta", "Ta", "Ta", "Ta", "Ta", "Ta", "Ta", "Ta", "Ta", "Ta", "Ta", "Ta", "Ta", "Ta", "Se", "Se", "Se", "Se", "Se", "Se", "Se", "Se", "Se", "Se", "Se", "Se", "Se", "Se"], "positions_A": [[-21.081, 6.804, 21.734], [-21.085, 8.678, 20.209], [-21.086, 8.666, 23.439], [-22.703, 9.6, 21.742], [-22.702, 11.464, 20.211], [-22.696, 11.465, 23.442], [-24.314, 12.395, 21.748], [-24.314, 14.255, 20.212], [-24.306, 14.268, 23.439], [-25.923, 15.199, 21.744], [-25.928, 17.064, 20.205], [-25.925, 17.069, 23.436], [-17.852, 6.805, 21.736], [-17.855, 8.683, 20.222], [-17.858, 8.665, 23.446], [-19.47, 9.609, 21.748], [-19.459, 11.478, 20.222], [-19.471, 11.474, 23.447], [-21.084, 12.403, 21.74], [-21.077, 14.265, 20.202], [-21.081, 14.272, 23.432], [-22.695, 15.2, 21.731], [-22.699, 17.071, 20.201], [-22.699, 17.067, 23.43], [-14.617, 6.798, 21.742], [-14.628, 8.67, 20.226], [-14.62, 8.659, 23.451], [-16.238, 9.604, 21.759], [-16.229, 11.472, 20.239], [-16.235, 11.47, 23.461], [-17.846, 12.407, 21.756], [-17.835, 14.268, 20.217], [-17.849, 14.278, 23.444], [-19.463, 15.202, 21.734], [-19.467, 17.071, 20.205], [-19.47, 17.067, 23.434], [-11.38, 6.798, 21.739], [-11.391, 8.665, 20.212], [-11.381, 8.661, 23.443], [-13.004, 9.593, 21.754], [-13.006, 11.457, 20.233], [-12.994, 11.461, 23.455], [-14.613, 12.398, 21.764], [-14.606, 14.258, 20.228], [-14.607, 14.273, 23.451], [-16.224, 15.201, 21.748], [-16.228, 17.064, 20.21], [-16.229, 17.069, 23.44], [-0.099, 0.064, 16.763], [-2.675, 2.475, 16.845], [-6.144, 1.693, 16.813], [-9.579, 0.909, 16.844], [-1.706, 5.687, 16.932], [-5.156, 4.88, 16.858], [-8.694, 4.108, 16.854], [-12.127, 3.296, 16.832], [-4.216, 8.055, 16.864], [-7.693, 7.27, 16.926], [-11.187, 6.475, 16.825], [-6.802, 10.467, 16.866], [-10.216, 9.66, 16.871], [-13.705, 8.859, 16.872], [-13.626, 2.014, 15.18], [-3.123, 4.436, 15.208], [-6.705, 3.656, 15.215], [-10.14, 2.769, 15.183], [-15.195, 7.509, 15.196], [-5.782, 6.8, 15.207], [-9.154, 6.051, 15.198], [-12.763, 5.198, 15.19], [-4.874, 9.857, 15.185], [-8.22, 9.077, 15.194], [-11.743, 8.411, 15.19], [-4.12, 1.114, 15.201], [-7.657, 0.26, 15.198], [-14.182, 10.675, 15.178], [-0.104, 0.069, 13.584], [-2.684, 2.487, 13.552], [-6.141, 1.699, 13.602], [-9.57, 0.904, 13.523], [-1.718, 5.683, 13.47], [-5.16, 4.877, 13.568], [-8.67, 4.103, 13.544], [-12.117, 3.299, 13.535], [-4.228, 8.049, 13.524], [-7.685, 7.267, 13.478], [-11.178, 6.471, 13.567], [-6.808, 10.481, 13.522], [-10.215, 9.665, 13.524], [-13.713, 8.848, 13.502], [-2.001, 0.533, 10.428], [-4.542, 2.933, 10.428], [-8.006, 2.133, 10.428], [-11.469, 1.333, 10.428], [-3.618, 6.133, 10.428], [-7.082, 5.333, 10.428], [-10.546, 4.533, 10.428], [-14.01, 3.733, 10.428], [-6.158, 8.533, 10.428], [-9.622, 7.733, 10.428], [-13.086, 6.933, 10.428], [-8.698, 10.933, 10.428], [-12.162, 10.133, 10.428], [-2.694, 9.333, 10.428], [-13.471, 1.867, 8.773], [-3.079, 4.266, 8.773], [-6.543, 3.466, 8.773], [-10.007, 2.666, 8.773], [-15.087, 7.466, 8.773], [-5.619, 6.666, 8.773], [-9.083, 5.866, 8.773], [-12.547, 5.066, 8.773], [-4.696, 9.866, 8.773], [-8.159, 9.066, 8.773], [-11.623, 8.266, 8.773], [-4.003, 1.067, 8.773], [-7.467, 0.267, 8.773], [-14.164, 10.666, 8.773], [-2.001, 0.533, 7.108], [-4.542, 2.933, 7.108], [-8.006, 2.133, 7.108], [-11.469, 1.333, 7.108], [-3.618, 6.133, 7.108], [-7.082, 5.333, 7.108], [-10.546, 4.533, 7.108], [-14.01, 3.733, 7.108], [-6.158, 8.533, 7.108], [-9.622, 7.733, 7.108], [-13.086, 6.933, 7.108], [-8.698, 10.933, 7.108], [-12.162, 10.133, 7.108], [-2.694, 9.333, 7.108]]}}], "notes_on_the_results": {"notes": ["the contact's top layer has distorted, by up to 0.14 Å, as in a charge density wave that fits this cell or by the sheet's pull, while the slab's bottom was held flat, so the barriers and the step in the vacuum level include any change that this makes in the contact", "the sheet is polar, so its ionisation energy and affinity are those of the side that faces the contact; on the free sheet's far side the vacuum level differs from that side's by −0.71 eV, in r²SCAN"]}, "run_times": ["starting structure from the learned potential PET-MAD (132 atoms): 49 s on 16 vCPUs (AMD EPYC).", "r²SCAN+rVV10 relaxation in our DFT code (132 atoms): 3,298 s on 60 vCPUs (AMD EPYC).", "r²SCAN+rVV10 single point in our DFT code (132 atoms): 397 s on 60 vCPUs (Intel Xeon).", "r²SCAN+rVV10 single points on the whole and its two parts in our DFT code (132 atoms): 363 s on 60 vCPUs (AMD EPYC)."]}